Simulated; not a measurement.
{"material": "YB₂ on β-Ga₂O₃(001)", "family": "contacts to zinc oxide and gallium oxide", "design": {"semiconductor": "beta-Ga2O3", "face": "(001)", "contact": "YB2"}, "name": "YB₂ on β-Ga₂O₃(001)", "semiconductor": "beta-Ga2O3", "semiconductor_face": "(001)", "contact": "YB2", "contact_structure": "relaxed from COD 1510853", "contact_space_group": "P6/mmm", "spin": "none, so any magnetic order is left out", "terminating_element": null, "segregated_element": null, "method": "Periodic cells of alternating semiconductor and contact, each with two interfaces and its own orientation of the contact, which takes the strain. The learned potential PET-MAD chose each cell's endings and arrangement. The DFT code then relaxed all but the semiconductor's middle in r²SCAN (PAW, 480 eV). A barrier joins r²SCAN's Fermi level to the bulk's HSE06 band edges through the electrostatic potential in that middle. It and the interface energy are means of the cell's two interfaces. The interface energy is against the bulk semiconductor and the strained contact, whose strain energy is the learned potential's, at the chemical potentials given, which are in the middle of any range that is left free, and against the pure element for any added atoms. That with no reservoir has each cell at the potentials that favour it least, of those that the two crystals allow. A relaxation has settled once its forces are under 0.12 eV/Å and the next step promises under 0.03 eV, or once they are under 0.35 eV/Å and two steps have gained under 0.03 eV.", "check_against_measurements": {"summary": "This method failed its comparison with measurements on such contacts. Against published electron barriers of 28 contacts on ZnO and β-Ga₂O₃, it was 0.57 eV off (root mean square), and 0.28 eV too low on average. The difference between two contacts was 0.75 eV off, which is worse than the 0.25 eV of predicting none, as it makes barriers vary with the metal far more than measured ones do. Compounds and interface energies are unchecked. That comparison came before the search was made to favour stoichiometric faces, and a rerun of most of its cases was still worse than predicting none. The calculated gaps of ZnO and β-Ga₂O₃ are only 2.50 and 4.19 eV, against a measured 3.35 (as quoted in Allen's thesis, University of Canterbury, 2008) and 4.88 (as quoted by Mock et al., Physical Review B 96, 245205, 2017), so hole barriers are probably too low. So these values are this method's, and aren't known to be a real contact's.", "properties": {}}, "notes": ["every interface is clean and at 0 K; the search lets the outer 3 to 4 Å of each crystal mix, which for a reactive metal can take up most or all of the contact, as that may be only 11 Å thick", "the search is short and can miss the lowest arrangement, and the barriers have no image lowering or band bending", "the k-mesh is shifted to leave out the zone's centre, so states at a band's very edge aren't sampled; a negative barrier means that the Fermi level lies in the band, and its size is rough", "in choosing the cells, any more or less O than a stoichiometric face has was priced at whichever end of the semiconductor's range of chemical potentials favours it least"], "caution": "Some of these results are doubtful; see the notes after them.", "electron_barrier_eV": -0.02, "hole_barrier_eV": 4.21, "hse06_band_gap_eV": 4.19, "interface_energy_J_per_m2": -2.66, "interface_energy_with_no_reservoir_J_per_m2": -0.16, "values_are": "means over the cells", "cells_without_a_result": 0, "barrier_standard_error_eV": 0.14, "barrier_standard_error_is": "from the 0.27 eV by which such a contact's cells usually scatter", "chemical_potentials_against_the_elements_eV": {"Ga": -2.61, "O": -1.74, "Y": -0.96, "B": -0.48}, "cells": [{"contact_face": "(0001)", "contact_strains_percent": [3.4, -4.4], "area_angstrom2": 74.5, "formula": "B48Ga65O105Y31", "electron_barrier_eV": -0.09, "hole_barrier_eV": 4.28, "interface_energy_J_per_m2": -2.17, "k_mesh": [4, 2, 1], "largest_force_eV_per_angstrom": 0.086, "relaxation_settled": true, "thickest_mixed_layer_angstrom": 0.9, "contact_atoms": 79, "contact_atoms_over_3.6_angstrom_from_the_semiconductors": 32, "structure_from_the_learned_potential": {"lattice_angstrom": [[-1.519, 6.128, 0.0], [-12.153, 0.0, 0.0], [3.435, 0.233, 37.464]], "species": ["B", "B", "B", "B", "B", "B", "B", "B", "B", "B", "B", "B", "B", "B", "B", "B", "Ga", "Y", "Y", "Y", "Y", "Y", "Y", "Y", "O", "O", "O", "O", "O", "O", "O", "O", "Ga", "Ga", "Ga", "O", "O", "Ga", "Ga", "O", "Ga", "O", "Ga", "Ga", "O", "O", "O", "O", "O", "O", "O", "O", "Ga", "Ga", "Ga", "Ga", "O", "O", "O", "O", "Ga", "Ga", "Ga", "Ga", "O", "O", "O", "O", "O", "O", "O", "O", "Ga", "Ga", "Ga", "Ga", "O", "O", "O", "O", "Ga", "Ga", "Ga", "Ga", "O", "O", "O", "O", "O", "O", "O", "O", "Ga", "Ga", "Ga", "Ga", "O", "O", "O", "O", "Ga", "Ga", "Ga", "Ga", "O", "O", "O", "O", "O", "O", "O", "O", "Ga", "Ga", "Ga", "Ga", "O", "O", "O", "O", "Ga", "Ga", "Ga", "Ga", "O", "O", "O", "O", "O", "O", "O", "O", "Ga", "Ga", "Ga", "Ga", "O", "O", "O", "O", "Ga", "Ga", "Ga", "Ga", "O", "O", "O", "O", "O", "O", "O", "O", "Ga", "Ga", "Ga", "Ga", "O", "O", "O", "O", "Ga", "Ga", "Ga", "Ga", "O", "O", "O", "O", "O", "O", "O", "O", "Ga", "Ga", "Ga", "O", "Ga", "O", "O", "Ga", "Ga", "O", "Ga", "Ga", "O", "O", "O", "O", "O", "O", "O", "O", "O", "Y", "Y", "Y", "Y", "Y", "Y", "Y", "Y", "B", "B", "B", "B", "B", "B", "B", "B", "B", "B", "B", "B", "B", "B", "B", "B", "Y", "Y", "Y", "Y", "Y", "Y", "Y", "Y", "B", "B", "B", "B", "B", "B", "B", "B", "B", "B", "B", "B", "B", "B", "B", "B", "Y", "Y", "Y", "Y", "Y", "Y", "Y", "Y"], "cartesian_positions_angstrom": [[-7.758, 2.43, -15.003], [-9.716, 1.915, -14.962], [-10.46, 4.974, -14.954], [-8.508, 5.493, -14.967], [-6.486, 1.117, -14.956], [-10.225, 0.145, -14.926], [-7.251, 4.21, -14.91], [-10.967, 3.198, -14.869], [-3.968, 3.424, -14.816], [-2.049, 3.948, -14.773], [-1.276, 0.899, -14.74], [-3.225, 0.358, -14.742], [-4.459, 1.639, -14.748], [-1.537, 5.743, -14.733], [-5.255, 4.728, -14.735], [-0.776, 2.666, -14.691], [-8.324, 0.69, -13.486], [-5.967, 2.868, -13.079], [-9.079, 3.706, -13.089], [-12.188, 4.587, -12.917], [-11.423, 1.411, -12.799], [-6.789, 5.938, -12.834], [-3.377, 5.209, -12.708], [-2.65, 2.08, -12.606], [-4.319, 3.442, -11.791], [-10.774, 3.361, -11.751], [-7.319, 4.015, -11.74], [-1.689, 3.912, -11.676], [-0.974, 0.711, -11.435], [-3.658, 0.191, -11.356], [-10.546, 0.102, -10.932], [-8.896, 6.078, -10.698], [-7.473, 3.338, -10.048], [-4.458, 3.216, -9.989], [-1.389, 3.322, -9.972], [-5.991, 2.218, -9.995], [-8.95, 2.274, -9.939], [-10.498, 3.241, -9.931], [-9.012, 0.324, -9.824], [-2.895, 2.264, -9.883], [-12.023, 0.437, -9.69], [-12.058, 2.34, -9.656], [-3.041, 0.411, -9.539], [-6.212, 0.421, -9.335], [-4.508, 4.691, -8.928], [-10.583, 4.709, -8.852], [-1.525, 4.768, -8.878], [-7.465, 4.662, -8.792], [-4.543, 0.618, -8.251], [-1.531, 0.601, -8.246], [-10.606, 0.613, -8.193], [-7.582, 0.598, -8.04], [-3.01, 4.891, -7.416], [-12.141, 4.927, -7.398], [-6.069, 4.817, -7.385], [-9.139, 4.87, -7.339], [-6.055, 2.895, -7.229], [-9.132, 2.951, -7.197], [-3.032, 2.943, -7.228], [-12.16, 2.988, -7.12], [-10.653, 1.929, -6.835], [-1.506, 1.943, -6.843], [-4.531, 1.938, -6.814], [-7.616, 1.978, -6.781], [-1.525, 5.244, -6.279], [-10.644, 5.244, -6.256], [-7.575, 5.198, -6.271], [-4.556, 5.202, -6.306], [-10.633, 1.49, -5.07], [-7.591, 1.498, -5.046], [-4.554, 1.471, -5.072], [-1.532, 1.479, -5.083], [-1.519, 4.751, -4.484], [-10.634, 4.751, -4.484], [-7.596, 4.751, -4.484], [-4.557, 4.751, -4.484], [-12.153, 3.757, -4.196], [-9.115, 3.757, -4.196], [-6.076, 3.757, -4.196], [-3.038, 3.757, -4.196], [-12.153, 1.848, -3.866], [-9.115, 1.848, -3.866], [-6.076, 1.848, -3.866], [-3.038, 1.848, -3.866], [-1.519, 6.085, -3.178], [-10.634, 6.085, -3.178], [-7.596, 6.085, -3.178], [-4.557, 6.085, -3.178], [-10.634, 2.013, -2.462], [-7.596, 2.013, -2.462], [-4.557, 2.013, -2.462], [-1.519, 2.013, -2.462], [-10.634, 0.123, -1.775], [-7.596, 0.123, -1.775], [-4.557, 0.123, -1.775], [-1.519, 0.123, -1.775], [-12.153, 4.341, -1.445], [-9.115, 4.341, -1.445], [-6.076, 4.341, -1.445], [-3.038, 4.341, -1.445], [-10.634, 3.348, -1.156], [-7.596, 3.348, -1.156], [-4.557, 3.348, -1.156], [-1.519, 3.348, -1.156], [-12.153, 0.476, -0.616], [-9.115, 0.476, -0.616], [-6.076, 0.476, -0.616], [-3.038, 0.476, -0.616], [-10.634, 2.88, 0.616], [-7.596, 2.88, 0.616], [-4.557, 2.88, 0.616], [-1.519, 2.88, 0.616], [-12.153, 0.008, 1.156], [-9.115, 0.008, 1.156], [-6.076, 0.008, 1.156], [-3.038, 0.008, 1.156], [-12.153, 5.143, 1.445], [-9.115, 5.143, 1.445], [-6.076, 5.143, 1.445], [-3.038, 5.143, 1.445], [-12.153, 3.233, 1.775], [-9.115, 3.233, 1.775], [-6.076, 3.233, 1.775], [-3.038, 3.233, 1.775], [-12.153, 1.343, 2.462], [-9.115, 1.343, 2.462], [-6.076, 1.343, 2.462], [-3.038, 1.343, 2.462], [-10.634, 3.399, 3.178], [-7.596, 3.399, 3.178], [-4.557, 3.399, 3.178], [-1.519, 3.399, 3.178], [-10.634, 1.509, 3.866], [-7.596, 1.509, 3.866], [-4.557, 1.509, 3.866], [-1.519, 1.509, 3.866], [-12.153, 5.727, 4.196], [-9.115, 5.727, 4.196], [-6.076, 5.727, 4.196], [-3.038, 5.727, 4.196], [-10.634, 4.734, 4.484], [-7.596, 4.734, 4.484], [-4.557, 4.734, 4.484], [-1.519, 4.734, 4.484], [-12.146, 1.862, 5.051], [-9.117, 1.874, 5.087], [-6.078, 1.9, 5.07], [-3.041, 1.895, 5.067], [-10.616, 4.258, 6.262], [-7.612, 4.263, 6.307], [-4.567, 4.241, 6.301], [-1.521, 4.256, 6.268], [-12.142, 1.345, 6.776], [-3.037, 1.411, 6.808], [-6.077, 1.444, 6.817], [-9.125, 1.442, 6.846], [-1.534, 0.389, 7.11], [-4.566, 0.417, 7.13], [-7.59, 0.462, 7.202], [-10.613, 0.4, 7.229], [-12.14, 4.592, 7.356], [-6.085, 4.636, 7.398], [-3.034, 4.613, 7.39], [-9.147, 4.655, 7.403], [-12.13, 2.719, 8.057], [-3.051, 2.732, 8.23], [-6.129, 2.777, 8.256], [-9.188, 2.76, 8.274], [-10.628, 4.786, 8.802], [-1.623, 4.742, 8.806], [-7.713, 4.824, 8.886], [-4.636, 4.746, 8.923], [-1.33, 2.866, 9.417], [-7.651, 2.999, 9.532], [-4.522, 2.906, 9.543], [-4.718, 1.032, 9.675], [-10.665, 2.933, 9.673], [-1.658, 0.996, 9.7], [-7.846, 1.143, 9.829], [-6.29, 0.17, 9.959], [-9.333, 0.033, 9.96], [-10.894, 0.974, 10.02], [-3.205, 0.077, 10.045], [-1.747, 6.03, 10.123], [-12.175, 3.458, 10.632], [-7.085, 3.332, 11.305], [-4.124, 2.939, 11.393], [-9.666, 2.904, 11.403], [-1.858, 5.16, 11.726], [-10.531, 5.784, 11.713], [-6.392, 0.157, 11.77], [-4.941, 5.776, 11.786], [-1.197, 1.788, 12.074], [-8.095, 1.577, 12.575], [-11.427, 2.413, 12.792], [-8.896, 4.6, 12.769], [-5.647, 3.936, 12.855], [-2.446, 3.23, 12.879], [-4.821, 0.904, 13.043], [-12.18, 5.429, 13.056], [-1.693, 0.097, 13.169], [-9.95, 1.143, 14.732], [-6.33, 2.116, 14.748], [-10.713, 4.173, 14.754], [-7.568, 3.395, 14.77], [-7.036, 5.188, 14.785], [-9.451, 2.885, 14.788], [-12.734, 3.639, 14.84], [-10.191, 5.971, 14.813], [-6.812, 0.346, 14.828], [-4.28, 2.693, 14.861], [-11.95, 0.627, 14.879], [-3.026, 1.406, 14.928], [-3.822, 4.421, 14.933], [-5.09, 5.714, 14.944], [-1.828, 4.948, 14.967], [-1.058, 1.912, 15.012], [-4.943, 0.866, 16.795], [-5.708, 3.915, 16.791], [-8.149, 1.625, 16.767], [-8.905, 4.684, 16.754], [-11.321, 2.406, 16.788], [-12.087, 5.464, 16.794], [-2.427, 3.176, 16.845], [-1.666, 0.106, 16.845], [-5.048, 5.73, 18.724], [-4.286, 2.668, 18.724], [-6.812, 0.352, 18.728], [-7.566, 3.418, 18.729], [-10.006, 1.123, 18.74], [-10.766, 4.188, 18.744], [-1.03, 1.904, 18.763], [-1.785, 4.97, 18.761], [-7.07, 5.19, 18.71], [-6.314, 2.124, 18.717], [-10.246, 5.965, 18.745], [-9.491, 2.902, 18.743], [-11.926, 0.611, 18.747], [-12.683, 3.674, 18.746], [-3.046, 1.367, 18.736], [-3.812, 4.431, 18.737], [-4.93, 0.866, 20.605], [-5.686, 3.933, 20.607], [-8.177, 1.636, 20.694], [-8.928, 4.688, 20.69], [-11.346, 2.394, 20.742], [-12.104, 5.466, 20.744], [-2.405, 3.173, 20.671], [-1.642, 0.102, 20.676]]}, "structure_relaxed_in_r2scan": {"lattice_angstrom": [[-1.519, 6.128, 0.0], [-12.153, 0.0, 0.0], [3.437, 0.23, 37.453]], "species": ["B", "B", "B", "B", "B", "B", "B", "B", "B", "B", "B", "B", "B", "B", "B", "B", "Ga", "Y", "Y", "Y", "Y", "Y", "Y", "Y", "O", "O", "O", "O", "O", "O", "O", "O", "Ga", "Ga", "Ga", "O", "O", "Ga", "Ga", "O", "Ga", "O", "Ga", "Ga", "O", "O", "O", "O", "O", "O", "O", "O", "Ga", "Ga", "Ga", "Ga", "O", "O", "O", "O", "Ga", "Ga", "Ga", "Ga", "O", "O", "O", "O", "O", "O", "O", "O", "Ga", "Ga", "Ga", "Ga", "O", "O", "O", "O", "Ga", "Ga", "Ga", "Ga", "O", "O", "O", "O", "O", "O", "O", "O", "Ga", "Ga", "Ga", "Ga", "O", "O", "O", "O", "Ga", "Ga", "Ga", "Ga", "O", "O", "O", "O", "O", "O", "O", "O", "Ga", "Ga", "Ga", "Ga", "O", "O", "O", "O", "Ga", "Ga", "Ga", "Ga", "O", "O", "O", "O", "O", "O", "O", "O", "Ga", "Ga", "Ga", "Ga", "O", "O", "O", "O", "Ga", "Ga", "Ga", "Ga", "O", "O", "O", "O", "O", "O", "O", "O", "Ga", "Ga", "Ga", "Ga", "O", "O", "O", "O", "Ga", "Ga", "Ga", "Ga", "O", "O", "O", "O", "O", "O", "O", "O", "Ga", "Ga", "Ga", "O", "Ga", "O", "O", "Ga", "Ga", "O", "Ga", "Ga", "O", "O", "O", "O", "O", "O", "O", "O", "O", "Y", "Y", "Y", "Y", "Y", "Y", "Y", "Y", "B", "B", "B", "B", "B", "B", "B", "B", "B", "B", "B", "B", "B", "B", "B", "B", "Y", "Y", "Y", "Y", "Y", "Y", "Y", "Y", "B", "B", "B", "B", "B", "B", "B", "B", "B", "B", "B", "B", "B", "B", "B", "B", "Y", "Y", "Y", "Y", "Y", "Y", "Y", "Y"], "cartesian_positions_angstrom": [[-7.754, 2.431, -15.014], [-9.701, 1.92, -14.958], [-10.447, 4.978, -14.957], [-8.512, 5.49, -14.962], [-6.477, 1.119, -14.958], [-10.219, 0.147, -14.922], [-7.248, 4.207, -14.904], [-10.959, 3.196, -14.865], [-3.96, 3.428, -14.829], [-2.052, 3.944, -14.792], [-1.284, 0.897, -14.762], [-3.21, 0.36, -14.776], [-4.454, 1.642, -14.767], [-1.542, 5.742, -14.763], [-5.243, 4.731, -14.746], [-0.778, 2.663, -14.691], [-8.325, 0.69, -13.533], [-5.956, 2.872, -13.09], [-9.069, 3.712, -13.09], [-12.209, 4.566, -12.946], [-11.431, 1.403, -12.822], [-6.75, 5.943, -12.886], [-3.39, 5.202, -12.72], [-2.642, 2.08, -12.641], [-4.311, 3.436, -11.797], [-10.764, 3.381, -11.75], [-7.331, 4.011, -11.729], [-1.704, 3.927, -11.671], [-0.985, 0.697, -11.397], [-3.656, 0.188, -11.338], [-10.557, 0.107, -10.909], [-8.895, 6.082, -10.667], [-7.487, 3.338, -10.052], [-4.461, 3.229, -10.01], [-1.4, 3.318, -9.988], [-5.995, 2.236, -9.94], [-8.966, 2.274, -9.875], [-10.513, 3.248, -9.944], [-9.013, 0.327, -9.864], [-2.907, 2.279, -9.824], [-12.034, 0.44, -9.716], [-12.066, 2.347, -9.628], [-3.041, 0.417, -9.553], [-6.214, 0.432, -9.323], [-4.514, 4.687, -8.899], [-10.587, 4.712, -8.832], [-1.52, 4.761, -8.861], [-7.49, 4.651, -8.759], [-4.544, 0.606, -8.226], [-1.546, 0.598, -8.218], [-10.628, 0.615, -8.155], [-7.558, 0.599, -8.0], [-3.009, 4.895, -7.428], [-12.143, 4.935, -7.417], [-6.065, 4.824, -7.393], [-9.134, 4.874, -7.352], [-6.052, 2.91, -7.149], [-9.134, 2.96, -7.117], [-3.031, 2.952, -7.154], [-12.161, 2.997, -7.064], [-10.657, 1.932, -6.835], [-1.504, 1.942, -6.849], [-4.529, 1.93, -6.818], [-7.614, 1.98, -6.776], [-1.527, 5.243, -6.261], [-10.642, 5.243, -6.241], [-7.569, 5.203, -6.25], [-4.554, 5.208, -6.284], [-10.633, 1.503, -5.041], [-7.593, 1.506, -5.017], [-4.554, 1.486, -5.045], [-1.526, 1.497, -5.056], [-1.519, 4.751, -4.484], [-10.634, 4.751, -4.484], [-7.596, 4.751, -4.484], [-4.557, 4.751, -4.484], [-12.153, 3.757, -4.196], [-9.115, 3.757, -4.196], [-6.076, 3.757, -4.196], [-3.038, 3.757, -4.196], [-12.153, 1.848, -3.866], [-9.115, 1.848, -3.866], [-6.076, 1.848, -3.866], [-3.038, 1.848, -3.866], [-1.519, 6.085, -3.178], [-10.634, 6.085, -3.178], [-7.596, 6.085, -3.178], [-4.557, 6.085, -3.178], [-10.634, 2.013, -2.462], [-7.596, 2.013, -2.462], [-4.557, 2.013, -2.462], [-1.519, 2.013, -2.462], [-10.634, 0.123, -1.775], [-7.596, 0.123, -1.775], [-4.557, 0.123, -1.775], [-1.519, 0.123, -1.775], [-12.153, 4.341, -1.445], [-9.115, 4.341, -1.445], [-6.076, 4.341, -1.445], [-3.038, 4.341, -1.445], [-10.634, 3.348, -1.156], [-7.596, 3.348, -1.156], [-4.557, 3.348, -1.156], [-1.519, 3.348, -1.156], [-12.153, 0.476, -0.616], [-9.115, 0.476, -0.616], [-6.076, 0.476, -0.616], [-3.038, 0.476, -0.616], [-10.634, 2.88, 0.616], [-7.596, 2.88, 0.616], [-4.557, 2.88, 0.616], [-1.519, 2.88, 0.616], [-12.153, 0.008, 1.156], [-9.115, 0.008, 1.156], [-6.076, 0.008, 1.156], [-3.038, 0.008, 1.156], [-12.153, 5.143, 1.445], [-9.115, 5.143, 1.445], [-6.076, 5.143, 1.445], [-3.038, 5.143, 1.445], [-12.153, 3.233, 1.775], [-9.115, 3.233, 1.775], [-6.076, 3.233, 1.775], [-3.038, 3.233, 1.775], [-12.153, 1.343, 2.462], [-9.115, 1.343, 2.462], [-6.076, 1.343, 2.462], [-3.038, 1.343, 2.462], [-10.634, 3.399, 3.178], [-7.596, 3.399, 3.178], [-4.557, 3.399, 3.178], [-1.519, 3.399, 3.178], [-10.634, 1.509, 3.866], [-7.596, 1.509, 3.866], [-4.557, 1.509, 3.866], [-1.519, 1.509, 3.866], [-12.153, 5.727, 4.196], [-9.115, 5.727, 4.196], [-6.076, 5.727, 4.196], [-3.038, 5.727, 4.196], [-10.634, 4.734, 4.484], [-7.596, 4.734, 4.484], [-4.557, 4.734, 4.484], [-1.519, 4.734, 4.484], [-12.148, 1.853, 5.018], [-9.119, 1.863, 5.055], [-6.079, 1.882, 5.042], [-3.04, 1.876, 5.035], [-10.622, 4.254, 6.245], [-7.619, 4.263, 6.289], [-4.573, 4.239, 6.277], [-1.526, 4.252, 6.246], [-12.152, 1.352, 6.773], [-3.046, 1.412, 6.811], [-6.083, 1.458, 6.829], [-9.127, 1.456, 6.85], [-1.54, 0.38, 7.04], [-4.576, 0.41, 7.064], [-7.598, 0.456, 7.129], [-10.619, 0.401, 7.151], [-12.146, 4.595, 7.372], [-6.089, 4.636, 7.41], [-3.039, 4.612, 7.4], [-9.154, 4.653, 7.418], [-12.145, 2.72, 8.027], [-3.049, 2.732, 8.201], [-6.136, 2.79, 8.245], [-9.191, 2.768, 8.259], [-10.638, 4.806, 8.775], [-1.604, 4.752, 8.773], [-7.714, 4.829, 8.88], [-4.619, 4.755, 8.882], [-1.32, 2.857, 9.412], [-7.654, 3.007, 9.574], [-4.511, 2.903, 9.542], [-4.703, 1.02, 9.63], [-10.653, 2.928, 9.692], [-1.648, 0.983, 9.656], [-7.821, 1.142, 9.787], [-6.268, 0.172, 9.987], [-9.305, 0.04, 9.972], [-10.878, 0.966, 9.984], [-3.193, 0.075, 10.044], [-1.736, 6.032, 10.116], [-12.17, 3.464, 10.598], [-7.105, 3.371, 11.335], [-4.138, 2.939, 11.377], [-9.642, 2.906, 11.352], [-1.871, 5.152, 11.701], [-10.503, 5.77, 11.708], [-6.399, 0.183, 11.786], [-4.938, 5.768, 11.776], [-1.209, 1.798, 12.056], [-8.112, 1.571, 12.607], [-11.427, 2.417, 12.804], [-8.887, 4.591, 12.758], [-5.627, 3.922, 12.897], [-2.43, 3.242, 12.88], [-4.812, 0.902, 13.066], [-12.17, 5.423, 13.048], [-1.675, 0.102, 13.154], [-9.946, 1.142, 14.73], [-6.359, 2.104, 14.757], [-10.7, 4.181, 14.756], [-7.583, 3.394, 14.801], [-7.065, 5.176, 14.783], [-9.445, 2.886, 14.802], [-12.74, 3.642, 14.823], [-10.181, 5.974, 14.824], [-6.826, 0.339, 14.828], [-4.225, 2.704, 14.845], [-11.953, 0.624, 14.867], [-2.984, 1.414, 14.941], [-3.771, 4.432, 14.94], [-5.041, 5.716, 14.919], [-1.848, 4.943, 14.967], [-1.072, 1.908, 14.98], [-4.919, 0.868, 16.776], [-5.693, 3.915, 16.769], [-8.132, 1.627, 16.784], [-8.894, 4.68, 16.772], [-11.32, 2.403, 16.769], [-12.089, 5.46, 16.756], [-2.42, 3.172, 16.849], [-1.663, 0.104, 16.851], [-5.062, 5.724, 18.706], [-4.298, 2.66, 18.705], [-6.794, 0.352, 18.715], [-7.553, 3.42, 18.714], [-10.001, 1.12, 18.724], [-10.761, 4.189, 18.732], [-1.02, 1.902, 18.754], [-1.785, 4.968, 18.753], [-7.047, 5.193, 18.694], [-6.289, 2.129, 18.702], [-10.248, 5.96, 18.732], [-9.487, 2.901, 18.734], [-11.917, 0.608, 18.734], [-12.673, 3.674, 18.734], [-3.048, 1.364, 18.732], [-3.804, 4.429, 18.732], [-4.919, 0.864, 20.605], [-5.677, 3.931, 20.598], [-8.163, 1.631, 20.669], [-8.909, 4.691, 20.674], [-11.341, 2.388, 20.702], [-12.091, 5.463, 20.701], [-2.401, 3.167, 20.646], [-1.639, 0.096, 20.657]]}}, {"contact_face": "(10-10)", "contact_strains_percent": [1.9, -4.5], "area_angstrom2": 74.5, "formula": "B48Ga64O107Y31", "electron_barrier_eV": -0.08, "hole_barrier_eV": 4.26, "interface_energy_J_per_m2": -2.88, "rough_electron_barriers_at_the_semiconductors_upper_and_lower_faces_from_the_field_in_its_middle_eV": [0.09, -0.25], "k_mesh": [4, 2, 1], "largest_force_eV_per_angstrom": 0.116, "relaxation_settled": true, "thickest_mixed_layer_angstrom": 1.1, "contact_atoms": 79, "contact_atoms_over_3.6_angstrom_from_the_semiconductors": 45, "structure_from_the_learned_potential": {"lattice_angstrom": [[-1.519, 6.128, 0.0], [-12.153, 0.0, 0.0], [2.253, 1.854, 38.656]], "species": ["Y", "Y", "Y", "Y", "Y", "Y", "B", "B", "B", "B", "B", "B", "B", "B", "B", "B", "B", "B", "Y", "Y", "Y", "Y", "O", "Y", "Y", "Y", "O", "O", "O", "O", "O", "O", "O", "O", "Ga", "Ga", "Ga", "O", "O", "Ga", "O", "O", "Ga", "Ga", "Ga", "Ga", "O", "O", "O", "O", "O", "O", "O", "O", "Ga", "Ga", "Ga", "Ga", "O", "O", "O", "O", "Ga", "Ga", "Ga", "Ga", "O", "O", "O", "O", "O", "O", "O", "O", "Ga", "Ga", "Ga", "Ga", "O", "O", "O", "O", "Ga", "Ga", "Ga", "Ga", "O", "O", "O", "O", "O", "O", "O", "O", "Ga", "Ga", "Ga", "Ga", "O", "O", "O", "O", "Ga", "Ga", "Ga", "Ga", "O", "O", "O", "O", "O", "O", "O", "O", "Ga", "Ga", "Ga", "Ga", "O", "O", "O", "O", "Ga", "Ga", "Ga", "Ga", "O", "O", "O", "O", "O", "O", "O", "O", "Ga", "Ga", "Ga", "Ga", "O", "O", "O", "O", "Ga", "Ga", "Ga", "Ga", "O", "O", "O", "O", "O", "O", "O", "O", "Ga", "Ga", "Ga", "Ga", "O", "O", "O", "O", "Ga", "Ga", "Ga", "Ga", "O", "O", "O", "O", "O", "O", "O", "O", "Ga", "Ga", "Ga", "O", "O", "Ga", "Ga", "O", "O", "Ga", "Ga", "Ga", "O", "O", "O", "O", "O", "O", "O", "O", "Y", "Y", "Y", "Y", "Y", "Y", "O", "O", "B", "B", "B", "B", "B", "B", "B", "B", "B", "B", "B", "B", "Y", "Y", "Y", "Y", "Y", "Y", "B", "B", "B", "B", "B", "B", "B", "B", "B", "B", "B", "B", "Y", "Y", "Y", "Y", "Y", "Y", "B", "B", "B", "B", "B", "B", "B", "B", "B", "B", "B", "B"], "cartesian_positions_angstrom": [[-11.749, 1.682, -16.475], [-12.536, 4.786, -16.48], [-7.827, 2.761, -16.471], [-4.314, 3.731, -16.453], [-8.644, 5.841, -16.42], [-3.584, 0.637, -16.388], [-1.928, 2.718, -15.64], [-2.701, 5.796, -15.624], [-10.226, 3.744, -15.575], [-9.442, 0.698, -15.543], [-6.525, 4.802, -14.901], [-5.622, 1.78, -14.82], [-2.357, 4.252, -14.924], [-1.615, 1.177, -14.865], [-9.692, 2.239, -14.847], [-10.638, 5.285, -14.834], [-6.094, 3.288, -14.516], [-5.38, 0.209, -14.347], [-12.015, 3.139, -13.451], [-8.77, 4.162, -13.362], [-3.168, 2.492, -13.329], [-2.277, 5.826, -12.901], [-11.484, 1.205, -12.786], [-9.546, 0.403, -12.562], [-5.584, 5.105, -12.415], [-6.289, 1.685, -12.184], [-1.633, 3.703, -12.038], [-10.596, 4.109, -11.966], [-4.639, 3.211, -11.808], [-7.332, 3.73, -11.741], [-3.765, 6.068, -11.327], [-7.724, 0.401, -10.941], [-4.859, 0.296, -10.816], [-10.62, 0.002, -10.608], [-10.703, 3.466, -10.244], [-1.527, 3.358, -10.228], [-7.706, 3.346, -9.984], [-12.165, 2.334, -10.036], [-9.24, 2.372, -9.968], [-4.54, 3.192, -9.949], [-2.978, 2.28, -9.849], [-6.172, 2.324, -9.779], [-3.117, 0.393, -9.679], [-9.126, 0.457, -9.495], [-6.164, 0.428, -9.429], [-11.996, 0.509, -9.408], [-4.628, 4.698, -8.908], [-1.584, 4.693, -8.93], [-10.613, 4.693, -8.845], [-7.67, 4.725, -8.81], [-1.494, 0.599, -8.279], [-4.574, 0.616, -8.152], [-7.643, 0.639, -8.139], [-10.61, 0.617, -8.056], [-3.025, 4.854, -7.449], [-12.149, 4.826, -7.408], [-6.071, 4.886, -7.372], [-9.14, 4.846, -7.38], [-12.167, 2.908, -7.236], [-9.106, 2.934, -7.177], [-3.057, 2.931, -7.2], [-6.074, 2.957, -7.154], [-1.54, 1.922, -6.863], [-4.561, 1.944, -6.794], [-7.591, 1.97, -6.78], [-10.636, 1.987, -6.771], [-1.52, 5.183, -6.303], [-10.646, 5.182, -6.276], [-7.606, 5.226, -6.275], [-4.53, 5.223, -6.297], [-10.635, 1.484, -5.043], [-7.596, 1.468, -5.05], [-4.56, 1.47, -5.053], [-1.521, 1.488, -5.093], [-1.519, 4.751, -4.484], [-10.634, 4.751, -4.484], [-7.596, 4.751, -4.484], [-4.557, 4.751, -4.484], [-12.153, 3.757, -4.196], [-9.115, 3.757, -4.196], [-6.076, 3.757, -4.196], [-3.038, 3.757, -4.196], [-12.153, 1.848, -3.866], [-9.115, 1.848, -3.866], [-6.076, 1.848, -3.866], [-3.038, 1.848, -3.866], [-1.519, 6.085, -3.178], [-10.634, 6.085, -3.178], [-7.596, 6.085, -3.178], [-4.557, 6.085, -3.178], [-10.634, 2.013, -2.462], [-7.596, 2.013, -2.462], [-4.557, 2.013, -2.462], [-1.519, 2.013, -2.462], [-10.634, 0.123, -1.775], [-7.596, 0.123, -1.775], [-4.557, 0.123, -1.775], [-1.519, 0.123, -1.775], [-12.153, 4.341, -1.445], [-9.115, 4.341, -1.445], [-6.076, 4.341, -1.445], [-3.038, 4.341, -1.445], [-10.634, 3.348, -1.156], [-7.596, 3.348, -1.156], [-4.557, 3.348, -1.156], [-1.519, 3.348, -1.156], [-12.153, 0.476, -0.616], [-9.115, 0.476, -0.616], [-6.076, 0.476, -0.616], [-3.038, 0.476, -0.616], [-10.634, 2.88, 0.616], [-7.596, 2.88, 0.616], [-4.557, 2.88, 0.616], [-1.519, 2.88, 0.616], [-12.153, 0.008, 1.156], [-9.115, 0.008, 1.156], [-6.076, 0.008, 1.156], [-3.038, 0.008, 1.156], [-12.153, 5.143, 1.445], [-9.115, 5.143, 1.445], [-6.076, 5.143, 1.445], [-3.038, 5.143, 1.445], [-12.153, 3.233, 1.775], [-9.115, 3.233, 1.775], [-6.076, 3.233, 1.775], [-3.038, 3.233, 1.775], [-12.153, 1.343, 2.462], [-9.115, 1.343, 2.462], [-6.076, 1.343, 2.462], [-3.038, 1.343, 2.462], [-10.634, 3.399, 3.178], [-7.596, 3.399, 3.178], [-4.557, 3.399, 3.178], [-1.519, 3.399, 3.178], [-10.634, 1.509, 3.866], [-7.596, 1.509, 3.866], [-4.557, 1.509, 3.866], [-1.519, 1.509, 3.866], [-12.153, 5.727, 4.196], [-9.115, 5.727, 4.196], [-6.076, 5.727, 4.196], [-3.038, 5.727, 4.196], [-10.634, 4.734, 4.484], [-7.596, 4.734, 4.484], [-4.557, 4.734, 4.484], [-1.519, 4.734, 4.484], [-12.152, 1.883, 5.04], [-9.107, 1.863, 5.068], [-6.078, 1.853, 5.059], [-3.043, 1.864, 5.078], [-10.635, 4.252, 6.253], [-7.58, 4.304, 6.286], [-4.55, 4.297, 6.284], [-1.541, 4.257, 6.278], [-6.091, 1.378, 6.809], [-12.139, 1.426, 6.786], [-3.031, 1.403, 6.837], [-9.108, 1.416, 6.831], [-1.497, 0.432, 7.178], [-10.637, 0.406, 7.169], [-7.602, 0.394, 7.233], [-4.555, 0.425, 7.254], [-12.158, 4.6, 7.36], [-9.102, 4.572, 7.38], [-3.036, 4.645, 7.408], [-6.078, 4.614, 7.42], [-6.054, 2.747, 8.086], [-12.162, 2.746, 8.122], [-9.119, 2.759, 8.145], [-3.03, 2.748, 8.228], [-10.594, 4.776, 8.764], [-4.493, 4.786, 8.849], [-1.473, 4.809, 8.879], [-7.569, 4.772, 8.982], [-4.643, 2.864, 9.353], [-10.552, 2.976, 9.482], [-1.485, 2.941, 9.608], [-10.492, 1.089, 9.834], [-1.562, 1.042, 9.879], [-8.995, 0.025, 9.903], [-12.11, 0.193, 9.917], [-7.542, 1.128, 10.019], [-4.486, 1.065, 10.044], [-7.525, 3.088, 10.009], [-4.541, 6.089, 10.132], [-6.035, 0.083, 10.161], [-12.007, 3.047, 10.722], [-5.806, 3.267, 10.803], [-9.158, 3.196, 11.018], [-2.558, 3.338, 11.218], [-10.922, 5.536, 11.608], [-11.965, 0.069, 11.758], [-7.604, 5.499, 11.831], [-4.471, 5.668, 11.921], [-10.09, 1.454, 12.297], [-12.834, 4.2, 12.344], [-4.301, 3.39, 12.599], [-9.351, 4.884, 12.914], [-1.398, 0.727, 13.1], [-6.185, 6.076, 13.34], [-8.111, 1.07, 13.471], [-5.8, 1.84, 13.56], [-7.084, 1.759, 14.123], [-11.342, 2.991, 14.232], [-12.294, 6.017, 14.434], [-2.998, 2.034, 14.593], [-3.816, 5.053, 14.679], [-7.57, 4.077, 14.826], [-11.733, 4.542, 14.763], [-11.158, 1.422, 14.779], [-3.423, 3.536, 15.348], [-2.7, 0.488, 15.385], [-7.97, 5.442, 15.58], [-7.343, 2.643, 15.598], [-8.762, 0.533, 16.006], [-5.078, 1.554, 16.133], [-1.056, 2.571, 16.163], [-9.674, 3.54, 16.27], [-1.864, 5.592, 16.253], [-5.662, 4.596, 16.362], [-8.062, 5.616, 17.34], [-7.307, 2.535, 17.346], [-11.017, 1.511, 17.526], [-2.683, 0.515, 17.293], [-11.776, 4.585, 17.55], [-3.406, 3.54, 17.297], [-6.897, 1.013, 18.237], [-7.659, 4.07, 18.258], [-11.414, 3.046, 18.275], [-3.052, 2.029, 18.131], [-12.172, 6.112, 18.255], [-3.797, 5.1, 18.173], [-9.133, 2.029, 19.25], [-9.888, 5.113, 19.244], [-1.543, 4.066, 19.212], [-5.367, 3.037, 19.182], [-0.789, 1.016, 19.202], [-6.14, 6.119, 19.181], [-6.84, 1.014, 20.239], [-7.596, 4.08, 20.235], [-11.451, 3.043, 20.271], [-3.077, 2.03, 20.13], [-12.213, 6.105, 20.27], [-3.829, 5.097, 20.123], [-7.195, 2.55, 21.116], [-7.971, 5.605, 21.12], [-11.821, 4.571, 21.124], [-3.447, 3.558, 20.851], [-11.094, 1.515, 21.133], [-2.718, 0.503, 20.863]]}, "structure_relaxed_in_r2scan": {"lattice_angstrom": [[-1.519, 6.128, 0.0], [-12.153, 0.0, 0.0], [2.252, 1.842, 38.552]], "species": ["Y", "Y", "Y", "Y", "Y", "Y", "B", "B", "B", "B", "B", "B", "B", "B", "B", "B", "B", "B", "Y", "Y", "Y", "Y", "O", "Y", "Y", "Y", "O", "O", "O", "O", "O", "O", "O", "O", "Ga", "Ga", "Ga", "O", "O", "Ga", "O", "O", "Ga", "Ga", "Ga", "Ga", "O", "O", "O", "O", "O", "O", "O", "O", "Ga", "Ga", "Ga", "Ga", "O", "O", "O", "O", "Ga", "Ga", "Ga", "Ga", "O", "O", "O", "O", "O", "O", "O", "O", "Ga", "Ga", "Ga", "Ga", "O", "O", "O", "O", "Ga", "Ga", "Ga", "Ga", "O", "O", "O", "O", "O", "O", "O", "O", "Ga", "Ga", "Ga", "Ga", "O", "O", "O", "O", "Ga", "Ga", "Ga", "Ga", "O", "O", "O", "O", "O", "O", "O", "O", "Ga", "Ga", "Ga", "Ga", "O", "O", "O", "O", "Ga", "Ga", "Ga", "Ga", "O", "O", "O", "O", "O", "O", "O", "O", "Ga", "Ga", "Ga", "Ga", "O", "O", "O", "O", "Ga", "Ga", "Ga", "Ga", "O", "O", "O", "O", "O", "O", "O", "O", "Ga", "Ga", "Ga", "Ga", "O", "O", "O", "O", "Ga", "Ga", "Ga", "Ga", "O", "O", "O", "O", "O", "O", "O", "O", "Ga", "Ga", "Ga", "O", "O", "Ga", "Ga", "O", "O", "Ga", "Ga", "Ga", "O", "O", "O", "O", "O", "O", "O", "O", "Y", "Y", "Y", "Y", "Y", "Y", "O", "O", "B", "B", "B", "B", "B", "B", "B", "B", "B", "B", "B", "B", "Y", "Y", "Y", "Y", "Y", "Y", "B", "B", "B", "B", "B", "B", "B", "B", "B", "B", "B", "B", "Y", "Y", "Y", "Y", "Y", "Y", "B", "B", "B", "B", "B", "B", "B", "B", "B", "B", "B", "B"], "cartesian_positions_angstrom": [[-11.758, 1.722, -16.509], [-12.534, 4.791, -16.45], [-7.831, 2.776, -16.446], [-4.304, 3.769, -16.449], [-8.653, 5.86, -16.366], [-3.578, 0.656, -16.38], [-1.964, 2.721, -15.668], [-2.678, 5.82, -15.66], [-10.201, 3.752, -15.574], [-9.484, 0.7, -15.576], [-6.558, 4.802, -14.936], [-5.611, 1.793, -14.887], [-2.352, 4.256, -14.923], [-1.589, 1.195, -14.873], [-9.738, 2.226, -14.832], [-10.624, 5.288, -14.823], [-6.082, 3.301, -14.516], [-5.357, 0.232, -14.338], [-12.03, 3.138, -13.411], [-8.799, 4.148, -13.314], [-3.161, 2.507, -13.334], [-2.295, 5.841, -12.93], [-11.517, 1.221, -12.688], [-9.582, 0.448, -12.632], [-5.575, 5.106, -12.447], [-6.293, 1.692, -12.24], [-1.626, 3.707, -12.008], [-10.597, 4.109, -11.928], [-4.636, 3.196, -11.809], [-7.321, 3.77, -11.725], [-3.728, 6.007, -11.27], [-7.676, 0.372, -10.879], [-4.823, 0.289, -10.798], [-10.603, 0.011, -10.582], [-10.692, 3.448, -10.23], [-1.53, 3.356, -10.217], [-7.684, 3.349, -9.99], [-12.163, 2.344, -9.958], [-9.218, 2.376, -9.914], [-4.538, 3.196, -9.97], [-2.979, 2.28, -9.803], [-6.16, 2.325, -9.76], [-3.13, 0.388, -9.707], [-9.108, 0.449, -9.521], [-6.182, 0.416, -9.478], [-11.983, 0.508, -9.411], [-4.62, 4.686, -8.876], [-1.564, 4.685, -8.887], [-10.61, 4.681, -8.808], [-7.659, 4.719, -8.784], [-1.477, 0.595, -8.24], [-4.582, 0.609, -8.128], [-7.64, 0.628, -8.111], [-10.614, 0.616, -8.03], [-3.026, 4.86, -7.46], [-12.15, 4.833, -7.418], [-6.073, 4.893, -7.388], [-9.141, 4.851, -7.389], [-12.166, 2.924, -7.146], [-9.106, 2.944, -7.1], [-3.052, 2.939, -7.129], [-6.075, 2.964, -7.095], [-1.537, 1.917, -6.863], [-4.562, 1.939, -6.805], [-7.588, 1.962, -6.788], [-10.635, 1.979, -6.771], [-1.523, 5.188, -6.278], [-10.646, 5.194, -6.253], [-7.606, 5.229, -6.253], [-4.534, 5.225, -6.276], [-10.634, 1.496, -5.015], [-7.596, 1.487, -5.025], [-4.56, 1.49, -5.029], [-1.52, 1.501, -5.06], [-1.519, 4.751, -4.484], [-10.634, 4.751, -4.484], [-7.596, 4.751, -4.484], [-4.557, 4.751, -4.484], [-12.153, 3.757, -4.196], [-9.115, 3.757, -4.196], [-6.076, 3.757, -4.196], [-3.038, 3.757, -4.196], [-12.153, 1.848, -3.866], [-9.115, 1.848, -3.866], [-6.076, 1.848, -3.866], [-3.038, 1.848, -3.866], [-1.519, 6.085, -3.178], [-10.634, 6.085, -3.178], [-7.596, 6.085, -3.178], [-4.557, 6.085, -3.178], [-10.634, 2.013, -2.462], [-7.596, 2.013, -2.462], [-4.557, 2.013, -2.462], [-1.519, 2.013, -2.462], [-10.634, 0.123, -1.775], [-7.596, 0.123, -1.775], [-4.557, 0.123, -1.775], [-1.519, 0.123, -1.775], [-12.153, 4.341, -1.445], [-9.115, 4.341, -1.445], [-6.076, 4.341, -1.445], [-3.038, 4.341, -1.445], [-10.634, 3.348, -1.156], [-7.596, 3.348, -1.156], [-4.557, 3.348, -1.156], [-1.519, 3.348, -1.156], [-12.153, 0.476, -0.616], [-9.115, 0.476, -0.616], [-6.076, 0.476, -0.616], [-3.038, 0.476, -0.616], [-10.634, 2.88, 0.616], [-7.596, 2.88, 0.616], [-4.557, 2.88, 0.616], [-1.519, 2.88, 0.616], [-12.153, 0.008, 1.156], [-9.115, 0.008, 1.156], [-6.076, 0.008, 1.156], [-3.038, 0.008, 1.156], [-12.153, 5.143, 1.445], [-9.115, 5.143, 1.445], [-6.076, 5.143, 1.445], [-3.038, 5.143, 1.445], [-12.153, 3.233, 1.775], [-9.115, 3.233, 1.775], [-6.076, 3.233, 1.775], [-3.038, 3.233, 1.775], [-12.153, 1.343, 2.462], [-9.115, 1.343, 2.462], [-6.076, 1.343, 2.462], [-3.038, 1.343, 2.462], [-10.634, 3.399, 3.178], [-7.596, 3.399, 3.178], [-4.557, 3.399, 3.178], [-1.519, 3.399, 3.178], [-10.634, 1.509, 3.866], [-7.596, 1.509, 3.866], [-4.557, 1.509, 3.866], [-1.519, 1.509, 3.866], [-12.153, 5.727, 4.196], [-9.115, 5.727, 4.196], [-6.076, 5.727, 4.196], [-3.038, 5.727, 4.196], [-10.634, 4.734, 4.484], [-7.596, 4.734, 4.484], [-4.557, 4.734, 4.484], [-1.519, 4.734, 4.484], [-12.151, 1.866, 5.018], [-9.108, 1.847, 5.042], [-6.077, 1.843, 5.03], [-3.042, 1.85, 5.05], [-10.631, 4.263, 6.24], [-7.581, 4.287, 6.268], [-4.54, 4.29, 6.258], [-1.534, 4.259, 6.257], [-6.08, 1.38, 6.807], [-12.137, 1.43, 6.798], [-3.032, 1.407, 6.841], [-9.11, 1.415, 6.838], [-1.5, 0.424, 7.101], [-10.635, 0.396, 7.104], [-7.594, 0.39, 7.155], [-4.55, 0.399, 7.167], [-12.153, 4.596, 7.383], [-9.096, 4.569, 7.409], [-3.028, 4.642, 7.419], [-6.072, 4.593, 7.427], [-6.005, 2.743, 8.052], [-12.161, 2.759, 8.094], [-9.156, 2.76, 8.115], [-3.03, 2.752, 8.192], [-10.586, 4.795, 8.771], [-4.502, 4.792, 8.816], [-1.482, 4.826, 8.841], [-7.575, 4.755, 8.943], [-4.625, 2.874, 9.38], [-10.558, 2.981, 9.531], [-1.493, 2.95, 9.63], [-10.522, 1.09, 9.814], [-1.552, 1.04, 9.818], [-9.027, 0.042, 9.949], [-12.114, 0.172, 9.962], [-7.552, 1.132, 9.946], [-4.493, 1.048, 9.962], [-7.528, 3.09, 10.066], [-4.53, 6.098, 10.12], [-6.048, 0.086, 10.137], [-12.048, 3.096, 10.708], [-5.813, 3.254, 10.794], [-9.176, 3.169, 11.006], [-2.622, 3.354, 11.132], [-10.938, 5.54, 11.628], [-11.978, 0.062, 11.785], [-7.63, 5.473, 11.778], [-4.475, 5.65, 11.873], [-10.115, 1.438, 12.435], [-12.855, 4.183, 12.432], [-4.307, 3.365, 12.646], [-9.368, 4.859, 12.918], [-1.43, 0.713, 13.107], [-6.169, 6.045, 13.285], [-8.088, 1.008, 13.489], [-5.793, 1.788, 13.554], [-7.065, 1.723, 14.126], [-11.376, 2.962, 14.261], [-12.298, 6.003, 14.511], [-3.013, 2.029, 14.557], [-3.82, 5.042, 14.647], [-7.541, 4.075, 14.77], [-11.732, 4.53, 14.894], [-11.157, 1.409, 14.967], [-3.428, 3.531, 15.363], [-2.677, 0.494, 15.388], [-7.943, 5.405, 15.565], [-7.318, 2.641, 15.567], [-8.717, 0.545, 15.978], [-5.077, 1.549, 16.09], [-1.079, 2.556, 16.149], [-9.635, 3.55, 16.256], [-1.932, 5.559, 16.276], [-5.665, 4.611, 16.343], [-8.058, 5.634, 17.326], [-7.29, 2.558, 17.321], [-11.028, 1.498, 17.369], [-2.684, 0.519, 17.293], [-11.78, 4.589, 17.427], [-3.435, 3.53, 17.29], [-6.888, 1.022, 18.187], [-7.648, 4.074, 18.232], [-11.416, 3.044, 18.171], [-3.065, 2.026, 18.143], [-12.18, 6.108, 18.165], [-3.817, 5.093, 18.164], [-9.137, 2.03, 19.172], [-9.888, 5.117, 19.18], [-1.546, 4.069, 19.166], [-5.391, 3.042, 19.156], [-0.784, 1.019, 19.162], [-6.15, 6.115, 19.154], [-6.865, 1.018, 20.18], [-7.619, 4.083, 20.165], [-11.44, 3.05, 20.155], [-3.079, 2.037, 20.082], [-12.204, 6.111, 20.148], [-3.836, 5.099, 20.094], [-7.235, 2.544, 21.062], [-7.979, 5.608, 21.052], [-11.835, 4.571, 21.008], [-3.466, 3.563, 20.83], [-11.07, 1.524, 21.024], [-2.725, 0.503, 20.84]]}}, {"contact_face": "(10-10)", "contact_strains_percent": [0.6, -3.3], "area_angstrom2": 74.5, "formula": "B48Ga64O105Y30", "electron_barrier_eV": 0.09, "hole_barrier_eV": 4.09, "interface_energy_J_per_m2": -2.29, "rough_electron_barriers_at_the_semiconductors_upper_and_lower_faces_from_the_field_in_its_middle_eV": [-0.02, 0.21], "k_mesh": [4, 4, 1], "largest_force_eV_per_angstrom": 0.085, "relaxation_settled": true, "thickest_mixed_layer_angstrom": 0.6, "contact_atoms": 78, "contact_atoms_over_3.6_angstrom_from_the_semiconductors": 49, "structure_from_the_learned_potential": {"lattice_angstrom": [[4.557, 6.128, 0.0], [-7.596, 6.128, 0.0], [5.278, 0.222, 38.005]], "species": ["Y", "Y", "Y", "Y", "Y", "Y", "B", "B", "B", "B", "B", "B", "B", "B", "B", "B", "B", "B", "Y", "O", "Y", "Y", "Y", "Y", "Y", "O", "O", "O", "O", "O", "O", "O", "O", "Ga", "Ga", "Ga", "Ga", "O", "O", "O", "O", "Ga", "Ga", "Ga", "Ga", "O", "O", "O", "O", "O", "O", "O", "O", "Ga", "Ga", "Ga", "Ga", "O", "O", "O", "O", "Ga", "Ga", "Ga", "Ga", "O", "O", "O", "O", "O", "O", "O", "O", "Ga", "Ga", "Ga", "Ga", "O", "O", "O", "O", "Ga", "Ga", "Ga", "Ga", "O", "O", "O", "O", "O", "O", "O", "O", "Ga", "Ga", "Ga", "Ga", "O", "O", "O", "O", "Ga", "Ga", "Ga", "Ga", "O", "O", "O", "O", "O", "O", "O", "O", "Ga", "Ga", "Ga", "Ga", "O", "O", "O", "O", "Ga", "Ga", "Ga", "Ga", "O", "O", "O", "O", "O", "O", "O", "O", "Ga", "Ga", "Ga", "Ga", "O", "O", "O", "O", "Ga", "Ga", "Ga", "Ga", "O", "O", "O", "O", "O", "O", "O", "O", "Ga", "Ga", "Ga", "Ga", "O", "O", "O", "O", "Ga", "Ga", "Ga", "Ga", "O", "O", "O", "O", "O", "O", "O", "O", "Ga", "Ga", "Ga", "Ga", "O", "O", "O", "O", "Ga", "Ga", "Ga", "Ga", "O", "O", "O", "O", "O", "O", "O", "O", "Y", "Y", "Y", "Y", "Y", "Y", "B", "B", "B", "B", "B", "B", "B", "B", "B", "B", "B", "B", "Y", "Y", "Y", "Y", "Y", "Y", "B", "B", "B", "B", "B", "B", "B", "B", "B", "B", "B", "B", "Y", "Y", "Y", "Y", "Y", "Y", "B", "B", "B", "B", "B", "B", "B", "B", "B", "B", "B", "B"], "cartesian_positions_angstrom": [[0.048, 2.634, -16.172], [2.314, 5.677, -16.18], [-5.035, 6.686, -16.113], [-0.238, 7.692, -16.107], [-2.784, 9.76, -16.108], [-2.496, 4.672, -16.102], [-7.428, 6.17, -15.234], [-0.096, 5.168, -15.214], [-2.381, 2.106, -15.199], [-2.661, 7.225, -15.108], [-4.919, 4.12, -15.086], [-5.175, 9.253, -15.015], [1.177, 4.177, -14.574], [-3.643, 3.103, -14.54], [-1.056, 1.072, -14.436], [-6.177, 5.179, -14.395], [-3.947, 8.189, -14.386], [-1.414, 6.244, -14.352], [-1.602, 8.757, -13.039], [-0.849, 1.091, -13.013], [-6.277, 7.728, -12.836], [3.37, 4.883, -12.808], [-3.674, 5.37, -12.797], [-0.192, 4.975, -12.55], [1.729, 8.008, -12.295], [1.572, 3.662, -11.824], [0.08, 9.629, -11.828], [-1.721, 3.719, -11.804], [-2.922, 9.814, -11.697], [-6.04, 6.441, -10.923], [0.098, 6.383, -10.894], [-3.038, 6.239, -10.814], [2.938, 6.192, -10.809], [1.552, 3.275, -10.015], [-0.003, 9.428, -10.001], [-1.495, 3.326, -9.982], [-3.019, 9.39, -9.955], [-0.007, 2.292, -9.95], [1.552, 8.405, -9.934], [-1.492, 8.398, -9.84], [-4.536, 8.436, -9.759], [-0.0, 0.371, -9.7], [-4.573, 6.54, -9.62], [-1.54, 6.531, -9.601], [1.536, 6.477, -9.487], [-4.565, 4.707, -8.862], [-3.023, 10.846, -8.85], [-1.486, 4.725, -8.852], [1.49, 4.649, -8.813], [-6.076, 6.737, -8.175], [0.015, 6.735, -8.161], [3.027, 6.726, -8.149], [-3.026, 6.728, -8.137], [-6.085, 4.9, -7.398], [-3.046, 4.899, -7.378], [3.048, 4.876, -7.371], [0.006, 4.865, -7.373], [-3.037, 2.953, -7.224], [-0.006, 2.932, -7.192], [-1.525, 9.086, -7.175], [-4.552, 9.085, -7.127], [-6.075, 8.061, -6.829], [-0.002, 8.084, -6.824], [-1.525, 1.939, -6.818], [-3.036, 8.069, -6.808], [-3.035, 11.367, -6.263], [-4.564, 5.22, -6.271], [1.52, 5.229, -6.264], [-1.517, 5.212, -6.271], [0.002, 7.623, -5.065], [-1.525, 1.494, -5.057], [-3.034, 7.604, -5.051], [-6.079, 7.616, -5.061], [-3.038, 10.878, -4.484], [-4.557, 4.751, -4.484], [1.519, 4.751, -4.484], [-1.519, 4.751, -4.484], [0.0, 3.757, -4.196], [-4.557, 9.885, -4.196], [-3.038, 3.757, -4.196], [-1.519, 9.885, -4.196], [0.0, 1.848, -3.866], [-4.557, 7.976, -3.866], [1.519, 7.976, -3.866], [-1.519, 7.976, -3.866], [-3.038, 12.213, -3.178], [-4.557, 6.085, -3.178], [1.519, 6.085, -3.178], [-1.519, 6.085, -3.178], [0.0, 8.141, -2.462], [-1.519, 2.013, -2.462], [-3.038, 8.141, -2.462], [-6.076, 8.141, -2.462], [0.0, 6.251, -1.775], [3.038, 6.251, -1.775], [-3.038, 6.251, -1.775], [-6.076, 6.251, -1.775], [0.0, 4.341, -1.445], [3.038, 4.341, -1.445], [-3.038, 4.341, -1.445], [-1.519, 10.469, -1.445], [0.0, 9.476, -1.156], [-1.519, 3.348, -1.156], [-3.038, 9.476, -1.156], [1.519, 3.348, -1.156], [0.0, 0.476, -0.616], [-4.557, 6.604, -0.616], [1.519, 6.604, -0.616], [-1.519, 6.604, -0.616], [0.0, 9.008, 0.616], [-1.519, 2.88, 0.616], [-3.038, 9.008, 0.616], [1.519, 2.88, 0.616], [0.0, 0.008, 1.156], [-4.557, 6.136, 1.156], [1.519, 6.136, 1.156], [-1.519, 6.136, 1.156], [0.0, 5.143, 1.445], [3.038, 5.143, 1.445], [-3.038, 5.143, 1.445], [-6.076, 5.143, 1.445], [0.0, 3.233, 1.775], [-4.557, 9.361, 1.775], [-3.038, 3.233, 1.775], [-1.519, 9.361, 1.775], [0.0, 1.343, 2.462], [-4.557, 7.471, 2.462], [1.519, 7.471, 2.462], [-1.519, 7.471, 2.462], [0.0, 9.527, 3.178], [-1.519, 3.399, 3.178], [-3.038, 9.527, 3.178], [1.519, 3.399, 3.178], [0.0, 7.636, 3.866], [-1.519, 1.509, 3.866], [-3.038, 7.636, 3.866], [-6.076, 7.636, 3.866], [0.0, 5.727, 4.196], [3.038, 5.727, 4.196], [-3.038, 5.727, 4.196], [-6.076, 5.727, 4.196], [-4.557, 4.734, 4.484], [-1.519, 4.734, 4.484], [-3.038, 10.861, 4.484], [1.519, 4.734, 4.484], [0.001, 1.859, 5.068], [-4.562, 8.005, 5.055], [1.523, 7.995, 5.061], [-1.518, 7.997, 5.064], [-4.562, 4.244, 6.265], [-1.518, 4.254, 6.267], [-3.036, 10.396, 6.272], [1.519, 4.271, 6.272], [-4.557, 7.541, 6.81], [1.523, 7.548, 6.819], [0.006, 1.4, 6.826], [-1.522, 7.549, 6.83], [-3.043, 6.521, 7.132], [0.004, 6.546, 7.182], [-6.067, 6.527, 7.2], [3.037, 6.532, 7.208], [-0.003, 4.615, 7.374], [3.043, 4.595, 7.38], [-3.046, 4.598, 7.372], [-1.516, 10.709, 7.393], [-4.57, 8.886, 8.14], [0.002, 2.754, 8.16], [-3.017, 2.756, 8.161], [-1.532, 8.88, 8.173], [-1.508, 4.813, 8.833], [1.482, 4.777, 8.855], [-4.561, 4.748, 8.846], [-3.02, 10.909, 8.863], [-1.534, 2.99, 9.507], [1.541, 2.959, 9.589], [-3.028, 9.067, 9.607], [-0.018, 9.131, 9.723], [-3.051, 7.172, 9.755], [-0.009, 7.223, 9.87], [3.039, 7.204, 9.888], [-6.079, 7.22, 9.893], [1.497, 6.215, 9.948], [-4.561, 6.21, 9.938], [-1.537, 6.215, 10.006], [0.02, 0.051, 10.016], [-4.559, 9.391, 10.816], [-0.091, 3.087, 10.888], [-2.968, 3.18, 10.91], [-1.579, 9.165, 10.952], [-4.643, 5.686, 11.649], [1.64, 5.938, 11.777], [-1.444, 5.805, 11.795], [-3.076, 12.108, 11.842], [-1.698, 1.511, 12.318], [0.352, 4.466, 12.537], [-3.663, 10.129, 12.756], [-3.177, 4.728, 12.82], [-1.032, 7.855, 12.826], [-5.858, 6.919, 12.941], [1.35, 8.459, 14.251], [-3.371, 7.47, 14.25], [1.692, 3.286, 14.286], [-1.184, 10.487, 14.317], [3.916, 6.422, 14.476], [-0.898, 5.382, 14.528], [0.088, 9.468, 14.92], [-2.425, 11.521, 15.008], [-4.675, 8.422, 15.038], [-2.149, 6.402, 15.039], [2.644, 7.422, 15.048], [0.357, 4.365, 15.165], [-4.553, 5.895, 16.007], [2.755, 4.851, 16.021], [-2.071, 3.808, 16.021], [-2.29, 8.964, 16.026], [0.262, 6.952, 16.03], [0.506, 1.844, 16.029], [-4.681, 8.436, 17.092], [-2.414, 11.518, 17.099], [0.363, 4.357, 17.06], [2.649, 7.425, 17.071], [-2.161, 6.41, 17.094], [0.102, 9.475, 17.135], [1.643, 3.327, 17.988], [3.912, 6.408, 17.974], [-0.9, 5.385, 17.974], [1.369, 8.456, 17.978], [-3.43, 7.429, 17.98], [-1.152, 10.493, 17.975], [-0.775, 2.833, 18.951], [1.506, 5.89, 18.946], [-3.295, 4.882, 18.942], [-1.03, 7.925, 18.948], [-5.838, 6.922, 18.95], [-3.562, 9.985, 18.956], [1.631, 3.339, 19.946], [3.9, 6.422, 19.932], [-0.89, 5.375, 19.934], [1.376, 8.446, 19.932], [-3.425, 7.427, 19.927], [-1.143, 10.49, 19.92], [0.365, 4.355, 20.809], [2.635, 7.437, 20.815], [-2.152, 6.396, 20.846], [0.124, 9.468, 20.752], [-4.696, 8.445, 20.854], [-2.427, 11.526, 20.852]]}, "structure_relaxed_in_r2scan": {"lattice_angstrom": [[4.557, 6.128, 0.0], [-7.596, 6.128, 0.0], [5.29, 0.188, 37.961]], "species": ["Y", "Y", "Y", "Y", "Y", "Y", "B", "B", "B", "B", "B", "B", "B", "B", "B", "B", "B", "B", "Y", "O", "Y", "Y", "Y", "Y", "Y", "O", "O", "O", "O", "O", "O", "O", "O", "Ga", "Ga", "Ga", "Ga", "O", "O", "O", "O", "Ga", "Ga", "Ga", "Ga", "O", "O", "O", "O", "O", "O", "O", "O", "Ga", "Ga", "Ga", "Ga", "O", "O", "O", "O", "Ga", "Ga", "Ga", "Ga", "O", "O", "O", "O", "O", "O", "O", "O", "Ga", "Ga", "Ga", "Ga", "O", "O", "O", "O", "Ga", "Ga", "Ga", "Ga", "O", "O", "O", "O", "O", "O", "O", "O", "Ga", "Ga", "Ga", "Ga", "O", "O", "O", "O", "Ga", "Ga", "Ga", "Ga", "O", "O", "O", "O", "O", "O", "O", "O", "Ga", "Ga", "Ga", "Ga", "O", "O", "O", "O", "Ga", "Ga", "Ga", "Ga", "O", "O", "O", "O", "O", "O", "O", "O", "Ga", "Ga", "Ga", "Ga", "O", "O", "O", "O", "Ga", "Ga", "Ga", "Ga", "O", "O", "O", "O", "O", "O", "O", "O", "Ga", "Ga", "Ga", "Ga", "O", "O", "O", "O", "Ga", "Ga", "Ga", "Ga", "O", "O", "O", "O", "O", "O", "O", "O", "Ga", "Ga", "Ga", "Ga", "O", "O", "O", "O", "Ga", "Ga", "Ga", "Ga", "O", "O", "O", "O", "O", "O", "O", "O", "Y", "Y", "Y", "Y", "Y", "Y", "B", "B", "B", "B", "B", "B", "B", "B", "B", "B", "B", "B", "Y", "Y", "Y", "Y", "Y", "Y", "B", "B", "B", "B", "B", "B", "B", "B", "B", "B", "B", "B", "Y", "Y", "Y", "Y", "Y", "Y", "B", "B", "B", "B", "B", "B", "B", "B", "B", "B", "B", "B"], "cartesian_positions_angstrom": [[0.026, 2.658, -16.156], [2.296, 5.709, -16.142], [-5.064, 6.7, -16.079], [-0.265, 7.702, -16.093], [-2.796, 9.796, -16.091], [-2.513, 4.7, -16.084], [-7.444, 6.189, -15.241], [-0.11, 5.168, -15.283], [-2.405, 2.138, -15.236], [-2.68, 7.271, -15.18], [-4.934, 4.144, -15.163], [-5.198, 9.267, -15.114], [1.153, 4.185, -14.582], [-3.679, 3.132, -14.545], [-1.046, 1.082, -14.427], [-6.18, 5.183, -14.395], [-3.977, 8.237, -14.389], [-1.478, 6.277, -14.359], [-1.604, 8.796, -13.058], [-0.849, 1.082, -13.008], [-6.274, 7.78, -12.861], [3.37, 4.885, -12.787], [-3.673, 5.42, -12.799], [-0.196, 5.026, -12.616], [1.747, 8.149, -12.458], [1.57, 3.684, -11.805], [0.069, 9.668, -11.816], [-1.709, 3.778, -11.786], [-2.883, 9.857, -11.678], [-6.032, 6.476, -10.892], [0.07, 6.282, -10.803], [-3.06, 6.236, -10.775], [2.98, 6.118, -10.757], [1.549, 3.282, -10.019], [-0.001, 9.418, -10.015], [-1.508, 3.321, -9.998], [-3.01, 9.39, -9.962], [-0.013, 2.301, -9.9], [1.549, 8.384, -9.953], [-1.488, 8.388, -9.801], [-4.534, 8.453, -9.713], [0.009, 0.367, -9.718], [-4.569, 6.551, -9.612], [-1.525, 6.508, -9.634], [1.543, 6.467, -9.524], [-4.565, 4.689, -8.835], [-3.005, 10.834, -8.812], [-1.502, 4.701, -8.817], [1.501, 4.639, -8.773], [-6.064, 6.736, -8.14], [0.024, 6.721, -8.12], [3.021, 6.723, -8.121], [-3.028, 6.723, -8.107], [-6.081, 4.898, -7.41], [-3.043, 4.896, -7.398], [3.051, 4.881, -7.389], [0.01, 4.871, -7.383], [-3.037, 2.952, -7.164], [-0.003, 2.94, -7.115], [-1.52, 9.088, -7.103], [-4.546, 9.093, -7.056], [-6.069, 8.066, -6.828], [-0.001, 8.074, -6.828], [-1.522, 1.934, -6.822], [-3.033, 8.065, -6.812], [-3.033, 11.37, -6.244], [-4.559, 5.217, -6.252], [1.524, 5.23, -6.241], [-1.517, 5.212, -6.251], [0.003, 7.636, -5.038], [-1.524, 1.508, -5.033], [-3.034, 7.617, -5.025], [-6.077, 7.628, -5.034], [-3.038, 10.878, -4.484], [-4.557, 4.751, -4.484], [1.519, 4.751, -4.484], [-1.519, 4.751, -4.484], [0.0, 3.757, -4.196], [-4.557, 9.885, -4.196], [-3.038, 3.757, -4.196], [-1.519, 9.885, -4.196], [0.0, 1.848, -3.866], [-4.557, 7.976, -3.866], [1.519, 7.976, -3.866], [-1.519, 7.976, -3.866], [-3.038, 12.213, -3.178], [-4.557, 6.085, -3.178], [1.519, 6.085, -3.178], [-1.519, 6.085, -3.178], [0.0, 8.141, -2.462], [-1.519, 2.013, -2.462], [-3.038, 8.141, -2.462], [-6.076, 8.141, -2.462], [0.0, 6.251, -1.775], [3.038, 6.251, -1.775], [-3.038, 6.251, -1.775], [-6.076, 6.251, -1.775], [0.0, 4.341, -1.445], [3.038, 4.341, -1.445], [-3.038, 4.341, -1.445], [-1.519, 10.469, -1.445], [0.0, 9.476, -1.156], [-1.519, 3.348, -1.156], [-3.038, 9.476, -1.156], [1.519, 3.348, -1.156], [0.0, 0.476, -0.616], [-4.557, 6.604, -0.616], [1.519, 6.604, -0.616], [-1.519, 6.604, -0.616], [0.0, 9.008, 0.616], [-1.519, 2.88, 0.616], [-3.038, 9.008, 0.616], [1.519, 2.88, 0.616], [0.0, 0.008, 1.156], [-4.557, 6.136, 1.156], [1.519, 6.136, 1.156], [-1.519, 6.136, 1.156], [0.0, 5.143, 1.445], [3.038, 5.143, 1.445], [-3.038, 5.143, 1.445], [-6.076, 5.143, 1.445], [0.0, 3.233, 1.775], [-4.557, 9.361, 1.775], [-3.038, 3.233, 1.775], [-1.519, 9.361, 1.775], [0.0, 1.343, 2.462], [-4.557, 7.471, 2.462], [1.519, 7.471, 2.462], [-1.519, 7.471, 2.462], [0.0, 9.527, 3.178], [-1.519, 3.399, 3.178], [-3.038, 9.527, 3.178], [1.519, 3.399, 3.178], [0.0, 7.636, 3.866], [-1.519, 1.509, 3.866], [-3.038, 7.636, 3.866], [-6.076, 7.636, 3.866], [0.0, 5.727, 4.196], [3.038, 5.727, 4.196], [-3.038, 5.727, 4.196], [-6.076, 5.727, 4.196], [-4.557, 4.734, 4.484], [-1.519, 4.734, 4.484], [-3.038, 10.861, 4.484], [1.519, 4.734, 4.484], [0.0, 1.844, 5.043], [-4.56, 7.99, 5.03], [1.523, 7.981, 5.037], [-1.518, 7.982, 5.038], [-4.556, 4.243, 6.248], [-1.517, 4.254, 6.246], [-3.034, 10.396, 6.252], [1.523, 4.265, 6.248], [-4.556, 7.542, 6.812], [1.524, 7.552, 6.823], [0.007, 1.401, 6.829], [-1.523, 7.542, 6.83], [-3.044, 6.511, 7.065], [0.007, 6.536, 7.111], [-6.066, 6.518, 7.125], [3.038, 6.526, 7.15], [0.001, 4.603, 7.381], [3.047, 4.587, 7.392], [-3.041, 4.594, 7.392], [-1.51, 10.706, 7.407], [-4.562, 8.888, 8.107], [-0.0, 2.758, 8.119], [-2.999, 2.758, 8.138], [-1.536, 8.881, 8.131], [-1.502, 4.824, 8.803], [1.508, 4.783, 8.808], [-4.554, 4.751, 8.83], [-3.009, 10.923, 8.836], [-1.513, 3.0, 9.532], [1.553, 2.971, 9.624], [-3.003, 9.061, 9.604], [0.01, 9.131, 9.754], [-3.033, 7.163, 9.706], [0.016, 7.213, 9.826], [3.058, 7.215, 9.885], [-6.067, 7.218, 9.842], [1.524, 6.21, 9.932], [-4.545, 6.214, 9.954], [-1.518, 6.216, 10.015], [0.034, 0.055, 10.03], [-4.51, 9.388, 10.77], [-0.041, 3.161, 10.813], [-2.952, 3.2, 10.884], [-1.548, 9.145, 10.914], [-4.638, 5.679, 11.648], [1.662, 5.855, 11.725], [-1.449, 5.794, 11.785], [-3.071, 12.089, 11.837], [-1.743, 1.424, 12.387], [0.344, 4.458, 12.586], [-3.689, 10.116, 12.772], [-3.188, 4.71, 12.836], [-1.055, 7.839, 12.865], [-5.869, 6.869, 12.971], [1.31, 8.453, 14.274], [-3.383, 7.442, 14.274], [1.713, 3.27, 14.293], [-1.198, 10.489, 14.322], [3.896, 6.424, 14.501], [-0.912, 5.379, 14.55], [0.08, 9.472, 15.036], [-2.441, 11.526, 15.075], [-4.684, 8.4, 15.084], [-2.158, 6.399, 15.06], [2.63, 7.414, 15.109], [0.332, 4.377, 15.226], [-4.563, 5.887, 16.006], [2.741, 4.835, 16.02], [-2.084, 3.801, 16.036], [-2.302, 8.959, 16.008], [0.245, 6.941, 16.045], [0.504, 1.854, 16.027], [-4.689, 8.419, 17.072], [-2.439, 11.512, 17.076], [0.349, 4.358, 17.054], [2.638, 7.416, 17.059], [-2.175, 6.398, 17.101], [0.091, 9.471, 17.076], [1.634, 3.324, 17.982], [3.898, 6.4, 17.957], [-0.911, 5.377, 17.979], [1.362, 8.446, 17.968], [-3.434, 7.419, 17.962], [-1.169, 10.49, 17.958], [-0.778, 2.821, 18.942], [1.499, 5.881, 18.938], [-3.314, 4.867, 18.925], [-1.038, 7.926, 18.93], [-5.848, 6.911, 18.938], [-3.574, 9.976, 18.932], [1.627, 3.328, 19.923], [3.886, 6.411, 19.899], [-0.906, 5.37, 19.901], [1.362, 8.446, 19.906], [-3.431, 7.418, 19.916], [-1.157, 10.484, 19.885], [0.364, 4.353, 20.795], [2.621, 7.44, 20.809], [-2.171, 6.389, 20.813], [0.111, 9.457, 20.752], [-4.699, 8.436, 20.832], [-2.436, 11.508, 20.828]]}}, {"contact_face": "(0001)", "contact_strains_percent": [6.3, 6.2], "area_angstrom2": 74.5, "formula": "B42Ga64O107Y28", "electron_barrier_eV": -0.02, "hole_barrier_eV": 4.21, "interface_energy_J_per_m2": -3.29, "k_mesh": [4, 2, 1], "largest_force_eV_per_angstrom": 0.058, "relaxation_settled": true, "thickest_mixed_layer_angstrom": 1.0, "contact_atoms": 70, "contact_atoms_over_3.6_angstrom_from_the_semiconductors": 29, "structure_from_the_learned_potential": {"lattice_angstrom": [[6.077, 0.0, 0.0], [3.038, 12.256, 0.0], [-2.675, -2.663, 37.26]], "species": ["B", "B", "B", "B", "B", "B", "B", "B", "B", "B", "B", "B", "B", "B", "Y", "Y", "Y", "Y", "Y", "Y", "Y", "O", "O", "O", "O", "O", "O", "O", "O", "O", "Ga", "Ga", "Ga", "Ga", "O", "O", "O", "Ga", "O", "Ga", "Ga", "Ga", "O", "O", "O", "O", "O", "O", "O", "O", "Ga", "Ga", "Ga", "Ga", "O", "O", "O", "O", "Ga", "Ga", "Ga", "Ga", "O", "O", "O", "O", "O", "O", "O", "O", "Ga", "Ga", "Ga", "Ga", "O", "O", "O", "O", "Ga", "Ga", "Ga", "Ga", "O", "O", "O", "O", "O", "O", "O", "O", "Ga", "Ga", "Ga", "Ga", "O", "O", "O", "O", "Ga", "Ga", "Ga", "Ga", "O", "O", "O", "O", "O", "O", "O", "O", "Ga", "Ga", "Ga", "Ga", "O", "O", "O", "O", "Ga", "Ga", "Ga", "Ga", "O", "O", "O", "O", "O", "O", "O", "O", "Ga", "Ga", "Ga", "Ga", "O", "O", "O", "O", "Ga", "Ga", "Ga", "Ga", "O", "O", "O", "O", "O", "O", "O", "O", "Ga", "Ga", "Ga", "Ga", "O", "O", "O", "O", "Ga", "Ga", "Ga", "Ga", "O", "O", "O", "O", "O", "O", "O", "O", "Ga", "Ga", "Ga", "O", "Ga", "O", "O", "Ga", "Ga", "Ga", "O", "Ga", "O", "O", "O", "O", "O", "O", "O", "O", "O", "Y", "Y", "Y", "Y", "Y", "Y", "Y", "O", "B", "B", "B", "B", "B", "B", "B", "B", "B", "B", "B", "B", "B", "B", "Y", "Y", "Y", "Y", "Y", "Y", "Y", "B", "B", "B", "B", "B", "B", "B", "B", "B", "B", "B", "B", "B", "B", "Y", "Y", "Y", "Y", "Y", "Y", "Y"], "cartesian_positions_angstrom": [[3.794, 1.225, -14.99], [0.865, 2.999, -14.941], [2.646, 9.925, -14.87], [6.892, 9.961, -14.861], [2.789, 3.008, -14.878], [5.899, 1.211, -14.877], [3.81, 4.777, -14.856], [2.806, 6.497, -14.836], [5.862, 11.803, -14.801], [5.877, 4.813, -14.796], [3.776, 11.851, -14.761], [5.831, 8.161, -14.732], [6.812, 6.483, -14.739], [3.722, 8.145, -14.728], [4.719, 10.02, -13.142], [4.943, 2.961, -13.101], [1.934, 4.792, -12.89], [1.848, 1.285, -12.793], [7.784, 8.273, -12.737], [4.705, 6.349, -12.704], [7.771, 11.664, -12.653], [3.874, 1.377, -12.255], [0.909, 3.177, -11.892], [6.388, 9.9, -11.829], [3.009, 9.908, -11.816], [3.96, 4.295, -11.684], [2.622, 6.562, -11.527], [5.978, 6.344, -10.869], [1.37, 0.174, -10.838], [7.537, 11.979, -10.48], [4.228, 3.388, -10.08], [6.123, 9.509, -10.05], [1.191, 3.157, -10.031], [3.059, 9.496, -10.025], [4.583, 8.452, -10.018], [7.619, 8.434, -9.962], [2.795, 2.291, -9.834], [7.619, 6.523, -9.792], [5.688, 2.295, -9.79], [2.937, 0.366, -9.59], [5.971, 0.376, -9.506], [4.708, 6.646, -9.38], [1.507, 4.715, -9.062], [4.522, 4.755, -8.857], [5.957, 10.781, -8.773], [3.054, 10.766, -8.739], [3.037, 6.756, -8.304], [1.452, 0.614, -8.148], [6.138, 6.742, -8.126], [4.497, 0.583, -8.055], [3.059, 4.871, -7.434], [4.521, 10.966, -7.376], [7.566, 11.01, -7.36], [6.091, 4.876, -7.388], [4.538, 9.0, -7.194], [7.579, 9.06, -7.186], [6.11, 2.974, -7.175], [3.054, 2.967, -7.18], [3.006, 8.051, -6.836], [1.544, 1.94, -6.823], [4.579, 1.961, -6.817], [6.075, 8.087, -6.777], [6.037, 11.314, -6.256], [4.563, 5.249, -6.282], [3.021, 11.336, -6.248], [1.552, 5.228, -6.311], [3.028, 7.596, -5.073], [1.524, 1.498, -5.059], [6.078, 7.591, -5.04], [4.562, 1.512, -5.052], [6.076, 10.878, -4.484], [4.557, 4.751, -4.484], [3.038, 10.878, -4.484], [1.519, 4.751, -4.484], [3.038, 3.757, -4.196], [4.557, 9.885, -4.196], [6.076, 3.757, -4.196], [7.596, 9.885, -4.196], [3.038, 1.848, -3.866], [4.557, 7.976, -3.866], [6.076, 1.848, -3.866], [7.596, 7.976, -3.866], [6.076, 12.213, -3.178], [4.557, 6.085, -3.178], [3.038, 12.213, -3.178], [1.519, 6.085, -3.178], [3.038, 8.141, -2.462], [1.519, 2.013, -2.462], [6.076, 8.141, -2.462], [4.557, 2.013, -2.462], [3.038, 6.251, -1.775], [1.519, 0.123, -1.775], [6.076, 6.251, -1.775], [4.557, 0.123, -1.775], [3.038, 4.341, -1.445], [4.557, 10.469, -1.445], [6.076, 4.341, -1.445], [7.596, 10.469, -1.445], [3.038, 9.476, -1.156], [1.519, 3.348, -1.156], [6.076, 9.476, -1.156], [4.557, 3.348, -1.156], [3.038, 0.476, -0.616], [4.557, 6.604, -0.616], [6.076, 0.476, -0.616], [7.596, 6.604, -0.616], [3.038, 9.008, 0.616], [1.519, 2.88, 0.616], [6.076, 9.008, 0.616], [4.557, 2.88, 0.616], [3.038, 0.008, 1.156], [4.557, 6.136, 1.156], [6.076, 0.008, 1.156], [7.596, 6.136, 1.156], [3.038, 5.143, 1.445], [4.557, 11.271, 1.445], [6.076, 5.143, 1.445], [7.596, 11.271, 1.445], [3.038, 3.233, 1.775], [4.557, 9.361, 1.775], [6.076, 3.233, 1.775], [7.596, 9.361, 1.775], [3.038, 1.343, 2.462], [4.557, 7.471, 2.462], [6.076, 1.343, 2.462], [7.596, 7.471, 2.462], [3.038, 9.527, 3.178], [1.519, 3.399, 3.178], [6.076, 9.527, 3.178], [4.557, 3.399, 3.178], [3.038, 7.636, 3.866], [1.519, 1.509, 3.866], [6.076, 7.636, 3.866], [4.557, 1.509, 3.866], [3.038, 5.727, 4.196], [4.557, 11.855, 4.196], [6.076, 5.727, 4.196], [7.596, 11.855, 4.196], [3.038, 10.861, 4.484], [1.519, 4.734, 4.484], [6.076, 10.861, 4.484], [4.557, 4.734, 4.484], [3.036, 1.883, 5.048], [4.564, 7.99, 5.061], [6.07, 1.882, 5.047], [7.602, 8.002, 5.07], [2.988, 10.362, 6.265], [1.551, 4.304, 6.284], [6.076, 10.376, 6.285], [4.564, 4.31, 6.28], [4.603, 7.507, 6.809], [6.05, 1.387, 6.789], [3.016, 1.407, 6.796], [7.625, 7.569, 6.832], [1.5, 0.372, 7.074], [6.13, 6.544, 7.182], [4.526, 0.41, 7.176], [3.061, 6.59, 7.253], [4.527, 10.725, 7.328], [6.094, 4.622, 7.381], [7.565, 10.744, 7.437], [3.059, 4.652, 7.425], [4.572, 8.895, 8.101], [6.095, 2.753, 8.089], [3.056, 2.75, 8.127], [7.589, 8.848, 8.27], [2.997, 10.884, 8.8], [4.532, 4.84, 8.869], [1.537, 4.755, 8.894], [6.197, 10.887, 8.954], [3.135, 9.004, 9.401], [4.605, 2.998, 9.475], [1.542, 2.82, 9.498], [1.656, 0.918, 9.637], [6.014, 9.111, 9.73], [5.791, 7.201, 9.809], [4.786, 1.044, 9.866], [3.238, 12.203, 10.019], [3.215, 0.104, 10.063], [7.29, 6.189, 9.975], [2.756, 7.232, 10.044], [4.288, 6.182, 10.245], [4.377, 9.624, 10.719], [6.152, 3.112, 10.747], [3.091, 2.713, 10.827], [7.137, 9.139, 11.489], [3.946, 4.957, 11.567], [6.516, 12.108, 11.88], [7.129, 5.774, 11.793], [3.279, 12.244, 11.869], [4.317, 7.362, 12.143], [4.959, 1.846, 12.198], [2.206, 3.98, 12.451], [2.237, 7.398, 12.809], [5.214, 9.116, 12.821], [8.081, 10.74, 12.878], [5.248, 5.674, 13.118], [1.954, 0.43, 13.342], [0.762, 2.297, 13.293], [1.296, 2.787, 14.546], [3.098, 2.627, 14.608], [3.171, 9.012, 14.83], [4.021, 4.062, 14.836], [4.038, 10.678, 14.838], [3.148, 5.732, 14.875], [4.315, -0.13, 14.942], [6.321, 7.408, 14.867], [7.184, 9.031, 14.878], [6.257, 10.705, 14.893], [7.256, 5.753, 14.95], [5.978, -0.189, 14.99], [4.061, 7.378, 14.977], [6.416, 4.193, 15.021], [5.171, 9.052, 16.76], [2.143, 7.353, 16.819], [5.172, 5.646, 16.769], [2.143, 0.288, 16.726], [8.2, 10.701, 16.887], [2.161, 3.887, 16.778], [5.198, 2.081, 16.486], [6.195, 7.327, 18.687], [3.142, 5.602, 18.676], [6.179, 3.802, 18.611], [6.142, 10.817, 18.647], [3.183, 9.026, 18.691], [3.228, 2.066, 18.571], [0.117, 0.369, 18.589], [4.149, 7.328, 18.703], [7.205, 5.586, 18.68], [4.202, 3.788, 18.61], [4.218, 10.825, 18.639], [7.17, 9.034, 18.702], [1.084, 2.072, 18.56], [4.19, 0.379, 18.587], [5.179, 9.073, 20.575], [2.121, 7.308, 20.593], [5.159, 5.543, 20.546], [2.168, 0.345, 20.52], [8.234, 10.839, 20.517], [2.142, 3.819, 20.537], [5.194, 2.088, 20.509]]}, "structure_relaxed_in_r2scan": {"lattice_angstrom": [[6.077, 0.0, 0.0], [3.038, 12.256, 0.0], [-2.673, -2.631, 37.083]], "species": ["B", "B", "B", "B", "B", "B", "B", "B", "B", "B", "B", "B", "B", "B", "Y", "Y", "Y", "Y", "Y", "Y", "Y", "O", "O", "O", "O", "O", "O", "O", "O", "O", "Ga", "Ga", "Ga", "Ga", "O", "O", "O", "Ga", "O", "Ga", "Ga", "Ga", "O", "O", "O", "O", "O", "O", "O", "O", "Ga", "Ga", "Ga", "Ga", "O", "O", "O", "O", "Ga", "Ga", "Ga", "Ga", "O", "O", "O", "O", "O", "O", "O", "O", "Ga", "Ga", "Ga", "Ga", "O", "O", "O", "O", "Ga", "Ga", "Ga", "Ga", "O", "O", "O", "O", "O", "O", "O", "O", "Ga", "Ga", "Ga", "Ga", "O", "O", "O", "O", "Ga", "Ga", "Ga", "Ga", "O", "O", "O", "O", "O", "O", "O", "O", "Ga", "Ga", "Ga", "Ga", "O", "O", "O", "O", "Ga", "Ga", "Ga", "Ga", "O", "O", "O", "O", "O", "O", "O", "O", "Ga", "Ga", "Ga", "Ga", "O", "O", "O", "O", "Ga", "Ga", "Ga", "Ga", "O", "O", "O", "O", "O", "O", "O", "O", "Ga", "Ga", "Ga", "Ga", "O", "O", "O", "O", "Ga", "Ga", "Ga", "Ga", "O", "O", "O", "O", "O", "O", "O", "O", "Ga", "Ga", "Ga", "O", "Ga", "O", "O", "Ga", "Ga", "Ga", "O", "Ga", "O", "O", "O", "O", "O", "O", "O", "O", "O", "Y", "Y", "Y", "Y", "Y", "Y", "Y", "O", "B", "B", "B", "B", "B", "B", "B", "B", "B", "B", "B", "B", "B", "B", "Y", "Y", "Y", "Y", "Y", "Y", "Y", "B", "B", "B", "B", "B", "B", "B", "B", "B", "B", "B", "B", "B", "B", "Y", "Y", "Y", "Y", "Y", "Y", "Y"], "cartesian_positions_angstrom": [[3.59, 1.409, -14.98], [0.836, 3.066, -14.923], [2.551, 9.382, -14.772], [6.987, 9.403, -14.796], [2.837, 3.054, -14.855], [6.142, 1.425, -14.894], [3.819, 4.712, -14.847], [2.865, 6.376, -14.797], [5.686, 12.222, -14.766], [5.92, 4.736, -14.785], [4.0, 12.251, -14.735], [5.922, 7.995, -14.637], [6.795, 6.365, -14.676], [3.638, 7.98, -14.637], [4.698, 10.003, -13.352], [4.97, 2.928, -13.14], [1.972, 4.773, -12.892], [1.917, 1.382, -12.711], [7.766, 8.182, -12.617], [4.745, 6.309, -12.76], [7.736, 11.614, -12.654], [3.966, 1.337, -12.204], [0.91, 3.226, -11.823], [6.3, 9.955, -11.873], [3.068, 9.953, -11.848], [4.012, 4.255, -11.692], [2.658, 6.49, -11.371], [5.975, 6.387, -10.833], [1.42, 0.226, -10.735], [7.572, 11.943, -10.446], [4.292, 3.387, -10.104], [6.091, 9.558, -10.101], [1.234, 3.176, -9.998], [3.054, 9.56, -10.068], [4.564, 8.503, -9.928], [7.607, 8.488, -9.99], [2.842, 2.323, -9.782], [7.608, 6.548, -9.782], [5.736, 2.312, -9.699], [2.978, 0.386, -9.574], [6.003, 0.391, -9.506], [4.685, 6.668, -9.424], [1.476, 4.725, -8.966], [4.512, 4.764, -8.843], [5.976, 10.782, -8.741], [3.06, 10.773, -8.704], [3.029, 6.773, -8.269], [1.462, 0.623, -8.083], [6.098, 6.765, -8.108], [4.496, 0.594, -8.034], [3.044, 4.891, -7.45], [4.526, 10.988, -7.378], [7.566, 11.011, -7.381], [6.081, 4.898, -7.412], [4.533, 9.037, -7.089], [7.579, 9.068, -7.126], [6.098, 3.0, -7.083], [3.045, 2.991, -7.103], [3.009, 8.059, -6.838], [1.535, 1.962, -6.807], [4.57, 1.978, -6.817], [6.066, 8.093, -6.782], [6.046, 11.329, -6.235], [4.553, 5.254, -6.264], [3.014, 11.35, -6.228], [1.539, 5.244, -6.284], [3.028, 7.614, -5.048], [1.522, 1.511, -5.028], [6.078, 7.611, -5.018], [4.559, 1.526, -5.031], [6.076, 10.878, -4.484], [4.557, 4.751, -4.484], [3.038, 10.878, -4.484], [1.519, 4.751, -4.484], [3.038, 3.757, -4.196], [4.557, 9.885, -4.196], [6.076, 3.757, -4.196], [7.596, 9.885, -4.196], [3.038, 1.848, -3.866], [4.557, 7.976, -3.866], [6.076, 1.848, -3.866], [7.596, 7.976, -3.866], [6.076, 12.213, -3.178], [4.557, 6.085, -3.178], [3.038, 12.213, -3.178], [1.519, 6.085, -3.178], [3.038, 8.141, -2.462], [1.519, 2.013, -2.462], [6.076, 8.141, -2.462], [4.557, 2.013, -2.462], [3.038, 6.251, -1.775], [1.519, 0.123, -1.775], [6.076, 6.251, -1.775], [4.557, 0.123, -1.775], [3.038, 4.341, -1.445], [4.557, 10.469, -1.445], [6.076, 4.341, -1.445], [7.596, 10.469, -1.445], [3.038, 9.476, -1.156], [1.519, 3.348, -1.156], [6.076, 9.476, -1.156], [4.557, 3.348, -1.156], [3.038, 0.476, -0.616], [4.557, 6.604, -0.616], [6.076, 0.476, -0.616], [7.596, 6.604, -0.616], [3.038, 9.008, 0.616], [1.519, 2.88, 0.616], [6.076, 9.008, 0.616], [4.557, 2.88, 0.616], [3.038, 0.008, 1.156], [4.557, 6.136, 1.156], [6.076, 0.008, 1.156], [7.596, 6.136, 1.156], [3.038, 5.143, 1.445], [4.557, 11.271, 1.445], [6.076, 5.143, 1.445], [7.596, 11.271, 1.445], [3.038, 3.233, 1.775], [4.557, 9.361, 1.775], [6.076, 3.233, 1.775], [7.596, 9.361, 1.775], [3.038, 1.343, 2.462], [4.557, 7.471, 2.462], [6.076, 1.343, 2.462], [7.596, 7.471, 2.462], [3.038, 9.527, 3.178], [1.519, 3.399, 3.178], [6.076, 9.527, 3.178], [4.557, 3.399, 3.178], [3.038, 7.636, 3.866], [1.519, 1.509, 3.866], [6.076, 7.636, 3.866], [4.557, 1.509, 3.866], [3.038, 5.727, 4.196], [4.557, 11.855, 4.196], [6.076, 5.727, 4.196], [7.596, 11.855, 4.196], [3.038, 10.861, 4.484], [1.519, 4.734, 4.484], [6.076, 10.861, 4.484], [4.557, 4.734, 4.484], [3.036, 1.864, 5.023], [4.56, 7.98, 5.03], [6.07, 1.86, 5.022], [7.599, 7.996, 5.039], [2.997, 10.377, 6.249], [1.534, 4.293, 6.26], [6.077, 10.376, 6.266], [4.557, 4.298, 6.256], [4.586, 7.509, 6.806], [6.048, 1.385, 6.795], [3.013, 1.407, 6.8], [7.612, 7.571, 6.829], [1.5, 0.365, 7.01], [6.115, 6.537, 7.087], [4.524, 0.396, 7.107], [3.044, 6.568, 7.154], [4.538, 10.725, 7.36], [6.076, 4.618, 7.404], [7.566, 10.734, 7.449], [3.047, 4.641, 7.43], [4.538, 8.892, 8.057], [6.075, 2.746, 8.063], [3.042, 2.756, 8.086], [7.606, 8.86, 8.218], [2.993, 10.895, 8.788], [4.523, 4.852, 8.833], [1.505, 4.764, 8.84], [6.161, 10.881, 8.921], [3.144, 9.009, 9.393], [4.565, 3.013, 9.503], [1.512, 2.814, 9.513], [1.628, 0.905, 9.581], [6.026, 9.12, 9.799], [5.823, 7.206, 9.732], [4.733, 1.024, 9.846], [3.203, 12.218, 10.035], [3.166, 0.09, 10.093], [7.32, 6.191, 9.963], [2.783, 7.226, 9.978], [4.331, 6.224, 10.296], [4.384, 9.618, 10.697], [6.103, 3.097, 10.705], [3.038, 2.76, 10.751], [7.15, 9.166, 11.427], [3.972, 4.942, 11.546], [6.478, 12.11, 11.898], [7.151, 5.777, 11.752], [3.292, 12.231, 11.862], [4.372, 7.355, 12.092], [4.938, 1.822, 12.218], [2.22, 3.993, 12.493], [2.282, 7.408, 12.779], [5.226, 9.13, 12.873], [8.098, 10.751, 12.908], [5.277, 5.661, 13.107], [1.956, 0.449, 13.444], [0.738, 2.306, 13.262], [1.328, 2.794, 14.515], [3.122, 2.681, 14.494], [3.172, 8.993, 14.8], [3.981, 4.116, 14.81], [4.006, 10.632, 14.858], [3.156, 5.738, 14.834], [4.337, -0.192, 14.969], [6.381, 7.402, 14.818], [7.217, 9.009, 14.845], [6.327, 10.664, 14.906], [7.31, 5.774, 14.872], [5.996, -0.25, 15.013], [4.059, 7.367, 14.936], [6.495, 4.242, 14.959], [5.2, 8.965, 16.643], [2.172, 7.357, 16.778], [5.191, 5.627, 16.668], [2.162, 0.217, 16.834], [8.23, 10.708, 16.958], [2.198, 3.909, 16.691], [5.232, 2.151, 16.292], [6.236, 7.231, 18.635], [3.171, 5.606, 18.602], [6.258, 3.84, 18.486], [6.035, 10.325, 18.674], [3.404, 8.88, 18.682], [3.322, 2.197, 18.449], [-0.011, 0.795, 18.431], [4.168, 7.237, 18.632], [7.231, 5.595, 18.607], [4.178, 3.833, 18.48], [4.363, 10.323, 18.685], [6.999, 8.878, 18.682], [1.028, 2.205, 18.44], [4.367, 0.804, 18.43], [5.195, 8.992, 20.82], [2.16, 7.296, 20.507], [5.191, 5.422, 20.35], [2.179, 0.314, 20.308], [8.239, 10.903, 20.229], [2.176, 3.82, 20.428], [5.217, 2.165, 20.446]]}}], "notes_on_the_results": {"notes": ["in cells 2, 3 and 4 one or more of the contact's atoms have at least four O neighbours, as in their oxide, which the mixed layer's thickness can miss; the barrier is that of this reacted interface", "in cells 1, 2, 3 and 4 the two interfaces together hold much more O than the semiconductor's formula gives, as the search could add and remove atoms; a real contact with less O to draw on could have another barrier", "at electron barriers under 0.31 eV the Fermi level is inside r²SCAN's own conduction band, whose electrons may hold the barrier up", "a negative interface energy may mean that the two crystals gain by reacting, or may come from where a free chemical potential was put in its range. The barrier is that of the arrangements found, and another search could give a different one", "the search could add or remove atoms at the chemical potentials given, as if from a reservoir, and the interface energy includes what that gained; had the two crystals been their only source, with pure elements left over, the same cells would give −0.16 J/m², or less if those elements reacted in turn", "the valence edge is the highest level on the k-mesh, without spin–orbit coupling, so the gap and the hole barrier may be a little over this method's converged values"]}, "run_times": ["structure search with the learned potential PET-MAD, 5 runs (188 to 250 atoms): 1,244 to 1,669 s each on 16 vCPUs (AMD EPYC).", "r²SCAN relaxation, 4 runs (241 to 250 atoms): 258 to 719 s each on 16 vCPUs (Intel Xeon).", "r²SCAN single point (249 atoms): 884 s on 16 vCPUs (Intel Xeon).", "r²SCAN single point, 2 runs (241 to 250 atoms): 170 to 188 s each on 16 vCPUs (Intel Xeon).", "r²SCAN single point (247 atoms): 152 s on 60 vCPUs (AMD EPYC)."]}